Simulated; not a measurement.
{"formula": "Ni6AlB3", "space_group": "Cmc2_1", "property": "relaxed structure and formation energy", "method": {"name": "r²SCAN", "program": "dft", "known_error": "On alloys and other crystals with few anions or none in our tests, it missed measured formation enthalpies by 0.05 eV per atom and volumes by 1.5% on average. Its competing phases and elements may have used any of our builds. Put on one zero, their energies agreed within 0.13 meV per atom in nine of ten, but about one magnetic run in fifty ended in another state."}, "notes": ["The hull is built from a list of measured and predicted phases of these elements, in the same method. Most of those were relaxed by a learned potential and then loosely by DFT, which in a few left the potential's cell as it was.", "In our tests the cohesive energies of 22 transition metals missed by 0.4 eV per atom on average, and a compound carries its elements' errors in proportion.", "The states at the Fermi level are averaged over about 0.1 eV.", "A label such as Ni1 counts that element's sites, in the structure's order.", "The formation energy is relative to ferromagnetic fcc Ni, fcc Al and α-rhombohedral B.", "Our list of phases has no other structure of this formula, so none was compared."], "structure": {"cell": {"a": 7.816, "b": 9.356, "c": 5.213}, "sites": [["Ni", "4a", 0, 0.0182, 0], ["Ni", "4a", 0, 0.2293, 0.3151], ["Ni", "8b", 0.1671, 0.4602, 0.425], ["Ni", "8b", 0.2371, 0.2959, 0.058], ["Al", "4a", 0, 0.3047, 0.7505], ["B", "4a", 0, 0.4125, 0.1318], ["B", "8b", 0.1894, 0.1023, 0.233]], "relaxed_in": "r²SCAN", "before_relaxation": {"source": "a calculated one from the Alexandria database", "space_group": "Cmc2_1", "cell": {"a": 7.909, "b": 9.433, "c": 5.243}, "sites": [["Ni", "4a", 0, 0.0206, 0], ["Ni", "4a", 0, 0.2288, 0.3213], ["Ni", "8b", 0.1664, 0.4603, 0.4324], ["Ni", "8b", 0.2378, 0.2962, 0.0654], ["Al", "4a", 0, 0.2999, 0.7606], ["B", "4a", 0, 0.4123, 0.1385], ["B", "8b", 0.1892, 0.1018, 0.2396]]}}, "values": {"formation_energy_eV_per_atom": -0.294, "energy_above_hull_meV_per_atom": 81, "cohesive_energy_eV_per_atom": 5.3, "band_gap_eV": 0.0, "states_at_fermi_level_per_eV_per_atom": 0.41, "unenhanced_sommerfeld_coefficient_mJ_per_K2_per_mol_of_atoms": 0.96, "density_g_per_cm3": 7.17, "volume_Å3_per_atom": 9.53, "magnetic_order": "none", "dimensions_of_bonding": 3, "is_polar": true, "nearest_neighbours_Å": {"Ni–B": 1.95, "Al–B": 2.23}, "neighbours": {"Ni1": "4 B (2 at 2.07 and 2 at 2.32 Å, the nearest two 91° apart) and 6 Ni at 2.51 to 2.64 Å", "Ni2": "3 B (2 at 1.95 and 1 at 1.96 Å), 8 Ni at 2.37 to 2.59 Å and 1 Al at 2.38 Å", "Ni3": "4 B at 2.01 to 2.07 Å, 8 Ni at 2.45 to 2.71 Å and 2 Al at 2.59 and 2.71 Å", "Ni4": "3 B (1 at 2.03, 1 at 2.06 and 1 at 2.18 Å), 7 Ni at 2.37 to 2.75 Å and 2 Al at 2.45 and 2.47 Å", "Al": "4 B (1 at 2.23, 2 at 2.58 and 1 at 2.72 Å) and 9 Ni at 2.38 to 2.71 Å", "B1": "7 Ni at 1.96 to 2.18 Å and 2 Al at 2.23 and 2.72 Å", "B2": "7 Ni (6 at 1.95 to 2.07 and 1 at 2.32 Å) and 1 Al at 2.58 Å"}, "lowest_mixture_of_other_formulas": [{"formula": "Ni12AlB8", "space_group": "Cmce", "share_of_atoms": 0.63, "formation_energy_eV_per_atom": -0.328, "structure_is_from": "the Materials Project"}, {"formula": "Ni20Al3B6", "space_group": "Fm-3m", "share_of_atoms": 0.29, "formation_energy_eV_per_atom": -0.395, "structure_is_from": "the Materials Project"}, {"formula": "NiAl", "space_group": "Pm-3m", "share_of_atoms": 0.08, "formation_energy_eV_per_atom": -0.676, "structure_is_from": "the Materials Project"}], "energy_above_that_mixture_meV_per_atom": 81}, "notes_on_the_results": {"notes": ["DFT reaches this structure both by itself and after a learned potential has taken the relaxation's first steps. No distortion of lower symmetry was looked for, except any that an order of spins or orbitals brings, so the crystal may be unstable against one.", "No lower state came from starting with parallel or opposed spins."]}, "run_times": {"relaxation_and_ground_state": ["The learned potential PET-OMat, first guess at the structure, which DFT may not use (20 atoms): 8 s on 4 vCPUs (AMD EPYC).", "r²SCAN single point, 5 runs (20 atoms): from 34 s (180 k-points, light settings) to 47 s (48 k-points, spin-polarised) on 4 vCPUs (Intel Xeon), summing to 3.2 min.", "r²SCAN single point, 9 runs: from 21 s (20 atoms, 180 k-points, spin-polarised, light settings) to 93 s (40 atoms, 96 k-points, spin-polarised, light settings) on 16 vCPUs (Intel Xeon), summing to 7.9 min.", "r²SCAN relaxation, 2 runs (20 atoms): 18 s (105 k-points, 5 steps) and 29 s (192 k-points, 7 steps) on 16 vCPUs (Intel Xeon).", "r²SCAN single point with band energies (20 atoms, 240 k-points, bands at 222 k-points): 26 s on 16 vCPUs (Intel Xeon).", "Together these used 2.7 vCPU-hours."]}}